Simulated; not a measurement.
{"formula": "CaY2Si2S8", "space_group": "Cc", "property": "spin–orbit splittings at the band edges", "method": {"name": "r²SCAN with spin–orbit coupling", "program": "dft", "known_error": "In our tests on 11 semiconductors with no atom heavier than tellurium, r²SCAN's split-off energies were typically 5% under the measured ones (in Carrier and Wei, arXiv:cond-mat/0403409), while its gaps are usually too narrow, and its spin splittings have had only one test against measurement (Sakano et al., arXiv:1205.3005)."}, "notes": ["The bands, and so the gap, were made self-consistent with spin–orbit coupling, with no atom moved.", "Coordinates of k are in the reciprocal axes of the conventional cell.", "The remaining notes are on the crystal's structure and ground state.", "The gap in r²SCAN is typically 20 to 30% too narrow, by our tests."], "values": {"r²SCAN_gap_without_the_coupling_eV": 3.11, "r²SCAN_gap_with_the_coupling_eV": 3.1, "valence_top_at": "near k = (0, 0.17, 0)", "conduction_bottom_at": "near k = (0.33, 0.5, −0.17)", "valence_spin_splitting_meV": 20, "conduction_spin_splitting_meV": 1}, "structure": {"cell": {"a": 15.19, "b": 8.935, "c": 9.961, "beta": 120.45}, "sites": [["Ca", "4a", 0, 0.0752, 0], ["Y", "4a", 0.1661, 0.4325, 0.4824], ["Y", "4a", 0.3204, 0.0993, 0.9935], ["Si", "4a", 0.0773, 0.2625, 0.7179], ["Si", "4a", 0.2551, 0.2392, 0.2664], ["S", "4a", 0.0951, 0.0502, 0.8198], ["S", "4a", 0.1069, 0.3223, 0.182], ["S", "4a", 0.2263, 0.3467, 0.7924], ["S", "4a", 0.26, 0.0155, 0.2013], ["S", "4a", 0.3263, 0.3711, 0.1696], ["S", "4a", 0.3324, 0.2503, 0.5132], ["S", "4a", 0.494, 0.2414, 0.9708], ["S", "4a", 0.4981, 0.0934, 0.2878]], "relaxed_in": "r²SCAN", "starting_structure": "a guess, made by putting other elements into another crystal's structure, and relaxing or resizing it with learned potentials"}, "ground_state": {"method": "r²SCAN", "program": "dft", "energy_above_hull_meV_per_atom": 4, "magnetic_order": "none"}, "notes_on_the_results": {"notes": ["Without the coupling, neither edge is a threefold level that lies clear of the other bands, so no split-off energy is given.", "Spins at the valence edge: the band's two branches lie 20 meV apart. The edge lies 0.117 Å⁻¹ from Γ, where time reversal makes them meet, and 13 meV higher than the band there. The mean of the two branches is higher at the edge too, and without the coupling the edge already lies 0.13 Å⁻¹ from Γ. So it has been moved by something besides the splitting, and no linear coefficient describes it. Close to Γ the band's branches part by 2αk, with α of 0.15 eV Å along [0 1 0] and next to nothing across it, which doesn't count as the edge's.", "Spins at the conduction edge: the band's two branches lie 1.1 meV apart. The edge lies 0.176 Å⁻¹ from the zone-boundary point k = (0.5, 0.5, 0), where time reversal makes them meet, and 54 meV lower than the band there. That is more than the splitting, so the edge has been moved by something else, and no linear coefficient describes it. Close to that point the band's branches part by 2αk, with α of 0.35 eV Å roughly along [1 −1 3] and next to nothing across it, which doesn't count as the edge's."]}, "run_times": {"this_property": ["r²SCAN+SOC single point with band energies (26 atoms, 24 k-points, with a search for the band edges over many further k-points): 2.9 min on 16 vCPUs (AMD EPYC)."]}}